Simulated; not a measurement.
{"film": "amorphous In–Ga oxide (In:Ga = 3:1)", "defect": "an oxygen vacancy", "method": "Plane-wave PAW DFT in VASP 6.6.1, with the potentials In_d, Ga_d_GW, Zn, O and H, at 450 eV, in a periodic amorphous cell of about 72 metal atoms, made self-consistent at the one k-point (¼, ¼, ¼). Each run begins with a rough one in PBEsol, which in a charged cell gives a BRMIX warning, as it starts from neutral atoms. Every run is a single point at a structure that r²SCAN relaxed in our DFT code, in a cell that a learned potential had quenched. A defect's structure is a minimum from a search about one site. It needn't be the lowest there, nor its charge the stable one. The cell has one defect for about 100 O, and a uniform background cancels any charge. Its O are matched to the perfect film's by the least movement, which also names any vacant site, and a distance from the defect is from the nearest of that site and its H. r²SCAN and LAK are meta-GGAs, and HSE06 is a screened hybrid. A shift is a core electron's binding energy, as XPS sees it, less its element's mean in the perfect cell. An initial-state shift has no hole, and is that of the depth of r²SCAN's 1s level, for the metals too. A shift with the hole comes from the cost in total energy of taking an electron from one atom's O 1s, In 3d, Ga 2p or Zn 2p shell and out of the cell, while the valence electrons relax, without spin, and the atoms and the other core electrons are held. That cost less the 1s level's depth is set against its mean over eight O, or two atoms of that metal, drawn at random from the perfect cell, and the difference is added to the initial-state shift. A defect's cell is aligned with the perfect one on the levels of the half of the atoms that lie furthest from the defect. The atoms described are any hydroxyl's O, the nearest metal to any H on metal and, where electrons are trapped, the nearby metal or pair of metals whose spheres gain most s electrons in r²SCAN. Beside an H, those must also match the metals that hold the electrons in our DFT code. If that leaves no O or no metal, the most changed one is added, which is that within 4 Å whose 1s level the defect moves most, up or down. In, Ga and Zn count as bonded to O within 2.65, 2.35 and 2.5 Å, and to H within 2.45, 2.2 and 2.25, and H to O within 1.3.", "film's_making": "The film is modelled by 8 cubic, periodic and stoichiometric cells of 180 atoms, with no surface and no hydrogen of their own. A learned potential cooled each from a melt, at 10 K/ps from 1,900 to 700 K, at no pressure. r²SCAN relaxed the cells to zero pressure, though a cube keeps a shear stress of about 1 GPa, and aged them: it put a vacancy (neutral, and +2) or a proton at each O, or a hydride beside each metal atom, relaxed, undid that and relaxed again, and kept any form that was over 0.04 eV lower with no O–O or metal–metal bond. A wider search can still find lower ones. A sputtered or ALD film isn't made so, and its structure may differ.", "known_errors": "An initial-state shift can have the wrong sign beside a defect: in our first 450 or so defects, r²SCAN's hole added 0.4 to 1.0 eV at a hydroxyl, and took 0.3 to 1.0 eV from a metal with trapped electrons, 0.2 ± 0.1 from a hydride's metal and 0.1 ± 0.2 from an O beside a vacancy. Beside a charged defect that was alone, with no free carriers, the shifts would be roughly 0.2 eV higher for each positive charge and lower for each negative one, which can be 100% of them, and that isn't added. The few drawn atoms leave the zero of the shifts with a hole unsure by about 0.04 eV, or 8% of a shift of 0.5 eV. In five defects' cells, a cutoff of 600 eV or four k-points moved r²SCAN's shifts by at most 0.01 eV, or 2% of their mean size. Between gases, such shifts were within about 5% of those of PySCF with all electrons, though each metal had only two or three gases. No larger cell was tried, and no second code has repeated a film.", "lab_check": "Against hydroxyls' measured O 1s shifts in eight crystalline hydroxides and oxyhydroxides, r²SCAN's were 14% (0.16 eV) off on average, mostly too small, which passes our bar of 25%. LAK's and HSE06's were 12% off. In amorphous InGaZnO₄, ZnGa₂O₄ and ZnAl₂O₄, seven separations of O 1s from a metal's line, less the same in that metal's own oxide, were 92% (0.23 eV) off in r²SCAN, which misses that bar, though the sources themselves scatter by 0.1 to 0.3 eV. The shifts of metal–metal bonds in GaSe and InSe had the right sign and were 33% too small, but are too few for a test. No shift at a vacancy or a hydride was checked.", "series": "XPS shifts: oxygen vacancies in amorphous In–Ga oxide (In:Ga = 3:1)", "cell": {"name": "cell 7, site 162, from a later search", "atoms_with_no_defect": "In54 Ga18 O108", "side_Å": 13.26, "film's_density_g/cm³": 6.51}, "charge": "+2", "metals_about_the_vacant_site_in_the_perfect_film": "In2Ga", "atoms_within_4_Å_of_the_defect_or_described_below,_by_their_numbers_in_this_cell,_xyz_in_Å": "the vacant site: 0.00 0.00 0.00; O 108: -0.71 1.13 1.15; Ga 58: -1.04 1.66 -0.57; In 48: 1.27 1.07 1.88; O 125: -1.40 0.86 -2.22; In 8: -2.33 -1.80 -0.32; O 76: 2.53 -0.70 1.44; O 178: -3.08 0.08 -0.16; O 164: 0.20 3.01 -0.87; O 72: -0.83 -2.66 -1.54; In 25: -1.58 0.02 2.80; O 74: 0.58 -3.08 0.90; O 95: 2.07 1.07 -2.31; O 123: 0.48 -0.27 3.26; O 103: -2.19 -1.80 1.72; O 141: 2.72 1.91 0.72; Ga 65: 2.29 -2.47 0.67; O 102: 2.66 -2.28 -1.14; O 130: -2.61 2.77 -0.66; In 53: 1.16 -2.67 -2.59", "about_this_form": ["The film doesn't go back once this defect is undone, so its changes include a lasting rearrangement."], "atoms": [{"line": "O 1s of atom 178", "is": "the most changed O within 4 Å", "neighbours_(and_how_many_O_each_metal_has)": "In at 2.03 Å (4 O), In at 2.11 Å (5 O), In at 2.13 Å (6 O)", "from_the_defect_Å": 3.08, "in_the_perfect_film": "In at 2.07 Å (4 O), Ga at 2.11 Å (6 O), In at 2.17 Å (6 O), In at 2.21 Å (5 O)", "moved_from_there_Å": 0.17, "initial-state_shift_in_r²SCAN_eV": -0.29, "of_which_the_change_from_the_perfect_film_eV": -0.7, "shift_with_the_hole_eV": {"r²SCAN": -0.36, "LAK": -0.38, "HSE06": -0.35}}, {"line": "In 3d of atom 53", "is": "the most changed metal within 4 Å", "neighbours": "O at 2.07, 2.12, 2.25, 2.25 and 2.35 Å; nearest metal Ga at 3.24 Å", "from_the_defect_Å": 3.9, "in_the_perfect_film": "O at 2.11, 2.11, 2.12, 2.21 and 2.38 Å; nearest metal Ga at 3.12 Å", "moved_from_there_Å": 1.87, "initial-state_shift_in_r²SCAN_eV": 0.61, "of_which_the_change_from_the_perfect_film_eV": 0.43, "shift_with_the_hole_eV": {"r²SCAN": 0.47, "LAK": 0.52, "HSE06": 0.5}}], "other_atoms_within_4_Å": {"columns": "the atom (and its neighbours), its distance from the defect in Å, its initial-state shift in r²SCAN, and the change in that from the perfect film, in eV", "rows": ["O 108 (In2Ga, was In3Ga) 1.77 0.27 0.30", "Ga 58 (4 O, was 6 O) 2.04 0.06 0.04", "In 48 (5 O, was 6 O) 2.51 -0.27 -0.06", "O 125 (In2Ga, was In3Ga) 2.76 -0.21 -0.19", "In 8 (4 O) 2.97 0.21 0.02", "O 76 (In3Ga) 3.00 0.27 0.06", "O 164 (InGa2) 3.14 -0.15 0.00", "O 72 (In4) 3.18 0.07 -0.06", "In 25 (6 O) 3.22 0.04 0.17", "O 74 (In2Ga) 3.26 -0.40 -0.07", "O 95 (InGa2, was In2Ga2) 3.28 -0.32 -0.48", "O 123 (In4, was In3) 3.30 -0.50 0.06", "O 103 (In4) 3.31 0.14 -0.11", "O 141 (In2Ga) 3.40 0.12 0.13", "Ga 65 (4 O) 3.43 -0.15 -0.08", "O 102 (In2Ga) 3.68 -0.04 0.04", "O 130 (In3Ga) 3.86 0.51 0.05"]}, "initial-state_shifts_in_r²SCAN_of_the_cell's_107_O": {"mean_change_from_the_perfect_film_of_the_13_within_4_Å_eV": -0.07, "greatest_eV": {"here": 0.93, "at_the_same_sites_in_the_perfect_film": 0.94}, "number_over_+0.8_eV": {"here": 2, "at_the_same_sites_in_the_perfect_film": 2}}, "rough_addition_to_the_shifts_beside_the_defect_if_it_were_alone,_with_no_background_or_free_carriers,_as_a_point_charge_in_the_film's_calculated_static_permittivity_eV": 0.34, "mean_seconds_for_one_hole_on_16_vCPUs,_with_the_last_two_starting_from_r²SCAN's_orbitals": {"the start in PBEsol": 308, "r²SCAN": 482, "LAK": 745, "HSE06": 2907}, "run_times": ["r²SCAN ground state, with core levels and field gradients, in VASP, 2 runs (179 to 180 atoms): 654 to 718 s each on 16 vCPUs (AMD EPYC, Intel Xeon).", "single points with a core hole in r²SCAN, then LAK, then HSE06, in VASP, 2 runs (179 atoms): 3,880 to 5,011 s each on 16 vCPUs (AMD EPYC, Intel Xeon).", "LAK ground state, with core levels and field gradients, in VASP (179 atoms): 889 s on 16 vCPUs (Intel Xeon).", "HSE06 ground state, with core levels and field gradients, in VASP (179 atoms): 2,531 s on 16 vCPUs (Intel Xeon)."]}